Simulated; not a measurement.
{"formula": "BaGe2", "space_group": "I4_1/amd", "property": "phonon-limited electrical resistivity", "method": {"name": "Harmonic phonons and their coupling to the electrons by linear response in r²SCAN, without spin–orbit coupling, and then the Boltzmann equation, whose result our own script scales to the converged plasma energy", "program": "dft", "known_error": "In our tests it gave 0.35 to 1.6 times the measured resistivities of 37 compounds, and typically 0.85 times."}, "notes": ["The mesh of phonons stands for a supercell 13 Å wide. The electrons' smearing of 0.4 eV, with which the phonons were calculated, can hide a weak charge-density wave. For the sums over the Fermi surface, the phonons and their coupling were interpolated onto a much denser mesh.", "The resistivity that is given without an axis is the inverse of the conductivity's mean over directions, the mean free path is a mean too, and the plasma energy a root mean square.", "In our tests on 20 superconductors, λ in r²SCAN was typically 1.5 times the value inferred from experiment.", "The remaining notes are on the crystal's structure and ground state.", "The measured crystal that matches it was made under high pressure, and may be only metastable at normal pressure.", "A real form can lie above another if it is made at high pressure or temperature. DFT can also misrank two forms, as r²SCAN puts rutile above anatase, and hcp Co above bcc."], "caution": "Some of these results are doubtful; see the notes after them.", "structure": {"origin_choice": 2, "cell": {"a": 4.793, "c": 14.722}, "sites": [["Ba", "4a", 0, 0.75, 0.125], ["Ge", "8e", 0, 0.25, 0.292]], "relaxed_in": "r²SCAN", "starting_structure": "a measured one from the Crystallography Open Database"}, "values": {"resistivity_300K_microohm_cm": 110, "resistivity_by_axis_300K_microohm_cm": {"a": 95, "c": 170}, "resistivity_rise_300K_percent_per_K": 0.35, "resistivity_77K_microohm_cm": 23, "resistivity_of_8nm_wire_along_best_of_three_axes_300K_microohm_cm": 120, "current_weighted_mean_free_path_300K_nm": 3.1, "drude_lifetime_300K_fs": 5.9, "electronic_thermal_conductivity_by_wiedemann_franz_300K_W_per_m_K": 6.6, "plasma_energy_eV": 2.7, "plasma_energy_by_axis_eV": {"a": 2.9, "c": 2.2}, "root_mean_square_fermi_speed_1e6_m_per_s": 0.45, "states_of_both_spins_at_fermi_level_per_eV_per_atom": 0.39, "electron_phonon_coupling_lambda": 0.84, "transport_electron_phonon_coupling": 0.8, "phonon_energy_below_which_half_of_the_transport_coupling_lies_meV": 9.5, "phonon_energy_below_which_half_of_the_resistivity_at_77K_lies_meV": 9.2}, "ground_state": {"method": "r²SCAN", "program": "dft", "energy_above_hull_meV_per_atom": 49, "magnetic_order": "none"}, "notes_on_the_results": {"notes": ["The density of states is averaged over much less than 0.1 eV, and a mean over that range differs from it.", "In μΩ cm, the resistivity is 1207 times the transport coupling, λ_tr, over the square of the plasma energy in eV, times 0.98 for how fully 300 K excites the phonons, and times 0.88 for the rest: the current favours the states that scatter least, and the bands change within kT of the Fermi level. The rise with temperature and the value at 77 K are by Ziman's formula, which at 77 K lay 10 to 80% above the full Boltzmann equation in our tests.", "The wire is a square one along a, the best of three directions at right angles, whose walls scatter every electron diffusely. Wires in other directions may differ: in our two tests on cubic metals, they gave up to 7% more in NiAl, and about twice as much in ReO₃.", "The mean free path isn't scaled to the converged plasma energy, and its convergence with the mesh for the Fermi surface wasn't checked. With an eighth of the points on the mesh for the Fermi surface, the resistivity comes out within 1%, and the wire's differs by under 1%. The density of states on the mesh for the Fermi surface is 5% above the converged one, so λ is probably about as much too high. The figure that is given for the states at the Fermi level is the converged one, and not the mesh's. The phonons' own mesh wasn't refined. The phonons were calculated directly at none of the wavevectors that would double the primitive cell, so an instability there could be missed.", "The remaining notes are on the crystal's structure and ground state.", "The crystal lies 49 meV per atom above another structure of this formula, one from the Materials Project in space group Pnma."]}, "run_times": {"this_property": ["r²SCAN single point, 2 runs (6 atoms): 6 s (75 k-points) and 15 s (512 k-points) on 4 vCPUs (Intel Xeon).", "r²SCAN relaxation (6 atoms, 243 k-points, 2 steps): 10 s on 4 vCPUs (Intel Xeon).", "r²SCAN DFPT electron–phonon coupling with its ground state, Boltzmann resistivity and Eliashberg equations (6 atoms, 243 k-points, 9-point q-mesh, 4,608-point fine k- and q-mesh): 65 min on 16 vCPUs (Intel Xeon).", "Together these used 17 vCPU-hours."]}}